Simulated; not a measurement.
{"formula": "NiAg3Au12", "space_group": "P4/mmm", "property": "electric field gradients and quadrupole couplings", "method": {"name": "r²SCAN", "program": "dft", "known_error": "In our tests on 74 crystals, none a known magnet or with a U, 83 quadrupole couplings lay typically 10% from the measured ones, but small ones can be far off, and in four salts with nearly degenerate d orbitals Fe's Mössbauer splittings were mostly 1.6 to 3 times too large."}, "notes": ["Spin–orbit coupling is left out, which can move the gradients at and beside Au. In our tests it moved some heavy elements' by next to nothing, and Bi's in Bi₂Se₃ by over half.", "The gradients are those of the magnetic state, whose order, uneven filling of the orbitals or slight distortion can give a site a gradient or an asymmetry that the structure's symmetry forbids. An NQR line leaves out the hyperfine field of that order, which would split it."], "caution": "Some of these results are doubtful; see the notes after them.", "values": {"sites": null}, "structure": {"cell": {"a": 4.091, "c": 16.29}, "sites": [["Ni", "1a", 0, 0, 0], ["Ag", "1b", 0, 0, 0.5], ["Ag", "2g", 0, 0, 0.2447], ["Au", "1c", 0.5, 0.5, 0], ["Au", "1d", 0.5, 0.5, 0.5], ["Au", "2h", 0.5, 0.5, 0.2447], ["Au", "4i", 0, 0.5, 0.1171], ["Au", "4i", 0, 0.5, 0.3723]], "relaxed_in": "r²SCAN", "starting_structure": "a calculated one from the Alexandria database"}, "ground_state": {"method": "r²SCAN", "program": "dft", "energy_above_hull_meV_per_atom": 29, "magnetic_order": "antiferromagnetic", "kind_of_order_is_decided_in_this_method": false}, "notes_on_the_results": {"notes": ["The gradients are for atoms at rest. Vzz is the tensor's principal value of largest size, in 10²¹ V/m², and η its asymmetry. C_Q is the size of eQVzz/h, for ¹⁹⁷Au, which has spin 3/2 and Q = +547 mb (Stone, IAEA, INDC(NDS)-0833, 2021). A site's number counts its element's sites in the structure's order. None is given as a value, since a gradient at Au didn't settle.", "The gradient at Au1 didn't settle, since its Vzz of about −1.81 changes by 0.64 on a coarser mesh of k-points.", "At Au2, Vzz = −4.41 along c and η = 0, so ¹⁹⁷Au has C_Q = 58.3 MHz and its NQR line at 29.1 MHz. A coarser mesh of k-points changes it by 9%.", "At Au3, Vzz = −4.09 along c and η = 0, so ¹⁹⁷Au has C_Q = 54.1 MHz and its NQR line at 27.1 MHz.", "At Au4, Vzz = −3.41 at right angles to c and η = 0.02, so ¹⁹⁷Au has C_Q = 45.1 MHz and its NQR line at 22.6 MHz. A coarser mesh of k-points changes it by 16%.", "At Au5, Vzz = −4.25 at right angles to c and η = 0.13, so ¹⁹⁷Au has C_Q = 56.2 MHz and its NQR line at 28.2 MHz. A coarser mesh of k-points changes it by 18%.", "By Löwdin's projections, Au2's d orbitals hold 9.79 electrons, and dxy + dx²−y² − (dxz + dyz)/2 − dz² is +0.01, with z along the axis of Vzz; Au3's d orbitals hold 9.79 electrons, and dxy + dx²−y² − (dxz + dyz)/2 − dz² is +0.01, with z along the axis of Vzz; Au5's d orbitals hold 9.78 electrons, and dxy + dx²−y² − (dxz + dyz)/2 − dz² is +0.01, with z along the axis of Vzz. These counts move charge from anions to cations, so they compare only between sites with like neighbours, and to about 0.03 electron. A positive imbalance makes Vzz more positive, but uneven p orbitals, which aren't counted, often outweigh it.", "Vzz at other sites: Ni −0.69, Ag1 under 0.005 in size, Ag2 −0.08. Vzz at Ni and Ag is unsure, since it changes much with the k-points.", "At another element's site that isn't called unsure, a coarser mesh of k-points may change the gradient by up to a quarter, or by 0.04 × 10²¹ V/m² where it is small.", "The remaining notes are on the crystal's structure and ground state.", "The magnetic order is undecided, since the lowest states are too close to rank with confidence. Only some starts reach its moments, and DFT often gives such a metal moments that the real one lacks, so this one's may not be real."]}, "run_times": {"this_property": ["r²SCAN single point with electric field gradients, 2 runs (32 atoms, spin-polarised, 800 eV cutoff): 89 s (100 k-points) and 2.5 min (196 k-points) on 16 vCPUs.", "r²SCAN single point (32 atoms, 384 k-points, spin-polarised): 4.7 min on 16 vCPUs (AMD EPYC).", "Together these used 2.3 vCPU-hours."]}}